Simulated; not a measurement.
{"formula": "Tl2GeS3", "space_group": "P-1", "property": "Seebeck coefficient against doping and temperature", "of": {"carriers": "holes"}, "method": {"name": "Boltzmann equation at a constant relaxation time, on r²SCAN's bands with spin–orbit coupling and without rVV10", "program": "The DFT code and BoltzTraP2 26.3.1", "known_error": "In our only tests with gaps over 1 eV in r²SCAN, on three oxides and TiCoSb, whose gaps reach 2.2 eV, it fell short of all 14 measured coefficients, typically by a third."}, "notes": ["BoltzTraP2 interpolated the bands from 597 k-points that symmetry leaves distinct, and misses further points near the edges by about 1 meV.", "Each mass is that of one parabolic band with as many holes and the same conductivity or Seebeck coefficient.", "The values without an axis are for grains of all orientations side by side. In so low a symmetry the axes are the conductivity's principal ones, which are found anew at each doping and temperature.", "While one sign of carrier conducts, the coefficient depends on how the relaxation time changes with energy, and not on its length. The second set of values has scattering in proportion to the density of states, which in doped crystals missed measurements by more, nearly always falling short, and sometimes had the wrong sign.", "The highest power factor is sought among the dopings of 10¹⁷ to 10²¹ per cm³ that give the coefficient the carriers' own sign, and leave the Fermi level within 0.5 eV of the gap.", "Doping only moves the Fermi level in the static crystal's bands, which is crude at 10²¹ per cm³. Phonon drag and polarons are left out, and whether the crystal can be so doped or so heated isn't calculated.", "The remaining notes are on the crystal's structure and ground state.", "The gap in r²SCAN+rVV10 is typically 20 to 30% too narrow, by our tests."], "caution": "Some of these results are doubtful; see the notes after them.", "structure": {"cell": {"a": 6.699, "b": 6.655, "c": 8.385, "alpha": 90.83, "beta": 68.78, "gamma": 67.44}, "sites": [["Tl", "2i", 0.1131, 0.059, 0.1714], ["Tl", "2i", 0.2548, 0.3127, 0.6126], ["Ge", "2i", 0.4307, 0.4527, 0.1862], ["S", "2i", 0.2375, 0.5284, 0.0046], ["S", "2i", 0.2454, 0.7114, 0.4142], ["S", "2i", 0.4907, 0.8842, 0.7663]], "relaxed_in": "r²SCAN+rVV10", "starting_structure": "a calculated one from the Materials Project"}, "values": {"net_doping_per_cm3": [1e+18, 1e+19, 1e+20, 1e+21], "seebeck_coefficient_microvolt_per_K": {"300 K": [561, 364, 184, 58], "600 K": [664, 466, 273, 104], "900 K": [716, 518, 322, 138]}, "seebeck_coefficient_with_scattering_by_density_of_states_microvolt_per_K": {"300 K": [486, 291, 123, 32], "600 K": [597, 400, 212, 63], "900 K": [656, 458, 264, 93]}, "seebeck_coefficient_by_axis_microvolt_per_K": {"best conducting": {"300 K": [570, 374, 195, 64], "600 K": [675, 477, 284, 110], "900 K": [724, 525, 328, 140]}, "second": {"300 K": [549, 353, 170, 44], "600 K": [644, 446, 253, 86], "900 K": [697, 499, 303, 125]}, "third": {"300 K": [546, 350, 172, 62], "600 K": [661, 464, 273, 122], "900 K": [730, 532, 338, 165]}}, "conductivity_over_relaxation_time_1e18_per_ohm_m_s": {"300 K": [0.033, 0.33, 3.1, 26], "600 K": [0.029, 0.29, 2.8, 25], "900 K": [0.026, 0.25, 2.5, 22]}, "conductivity_over_relaxation_time_by_axis_1e18_per_ohm_m_s": {"best conducting": {"300 K": [0.055, 0.55, 5.3, 52], "600 K": [0.052, 0.52, 5.2, 49], "900 K": [0.049, 0.49, 4.8, 45]}, "second": {"300 K": [0.037, 0.36, 3.3, 22], "600 K": [0.028, 0.28, 2.7, 19], "900 K": [0.023, 0.23, 2.2, 17]}, "third": {"300 K": [0.0075, 0.074, 0.65, 4.9], "600 K": [0.0059, 0.059, 0.57, 5.0], "900 K": [0.0054, 0.054, 0.53, 5.0]}}, "undoped_seebeck_coefficient_microvolt_per_K": {"900 K": -99}, "undoped_seebeck_coefficient_with_scattering_by_density_of_states_microvolt_per_K": {"900 K": -319}, "undoped_seebeck_coefficient_by_axis_microvolt_per_K": {"best conducting": {"900 K": 224}, "second": {"900 K": -128}, "third": {"900 K": -655}}, "undoped_conductivity_over_relaxation_time_1e18_per_ohm_m_s": {"900 K": 0.00027}, "undoped_conductivity_over_relaxation_time_by_axis_1e18_per_ohm_m_s": {"best conducting": {"900 K": 0.00033}, "second": {"900 K": 0.0003}, "third": {"900 K": 0.00018}}, "undoped_carriers_of_each_sign_per_cm3": {"900 K": 4800000000000000.0}, "fermi_level_below_the_valence_band_top_eV": {"300 K": [-0.1, -0.04, 0.03, 0.18], "600 K": [-0.27, -0.15, -0.02, 0.16], "900 K": [-0.46, -0.28, -0.09, 0.14]}, "conductivity_mass_in_electron_masses": {"300 K": [0.85, 0.86, 0.91, 1.1], "600 K": [0.98, 0.99, 1.0, 1.1], "900 K": [1.1, 1.1, 1.1, 1.3]}, "seebeck_mass_in_electron_masses": {"300 K": [1.7, 1.7, 1.8, 2.0], "600 K": [1.9, 1.9, 1.9, 1.9], "900 K": [1.9, 1.9, 1.9, 1.8]}, "highest_power_factor_over_relaxation_time_1e10_W_per_m_K2_s": {"300 K": 12, "600 K": 30, "900 K": 44}, "doping_at_that_power_factor_per_cm3": {"300 K": 3e+20, "600 K": 5e+20, "900 K": 7e+20}, "seebeck_coefficient_at_that_power_factor_microvolt_per_K": {"300 K": 113, "600 K": 151, "900 K": 167}, "gap_of_these_bands_eV": 1.71}, "ground_state": {"method": "r²SCAN+rVV10", "program": "dft", "energy_above_hull_meV_per_atom": 0, "magnetic_order": "none"}, "notes_on_the_results": {"notes": ["The bands have a gap of 1.71 eV, against a gap of 1.77 eV without spin–orbit coupling.", "Within 0.3 eV of their top, the valence bands have maxima at a point near k = (0.58, 0.35, −0.02) (2 valleys) and at a point near k = (0.5, 0.35, 0.04) (2 valleys, 0.10 eV lower). Here k is in the reciprocal axes of the conventional cell. Valleys with a barrier of under 15 meV between them count as one.", "The undoped values hang on the gap, and the coefficient above all on the assumption that electrons and holes have the same relaxation time. At 900 K they hold only for a perfect crystal, since a real one's defects can outnumber so few carriers. At 900 K the coefficient can be tens of μV/K off, since the sums count no state over 18 kT from the Fermi level. At 300 and 600 K the gap is too wide for the sums to give them.", "The remaining notes are on the crystal's structure and ground state.", "Learned potentials relaxed some other structures of this formula and put them higher, and DFT didn't calculate them, so one may still be lower."]}, "run_times": {"this_property": ["r²SCAN single point (12 atoms, 36 k-points): 9 s on 4 vCPUs (AMD EPYC).", "r²SCAN single point (12 atoms, 120 k-points): 9 s on 16 vCPUs (AMD EPYC).", "r²SCAN single point with band energies, 2 runs (12 atoms, 36 k-points): 6 s (bands at 37 k-points) and 9 s (bands at 102 k-points) on 16 vCPUs (AMD EPYC).", "r²SCAN single point with band energies (12 atoms, 36 k-points, bands at 15 k-points): 12 s on 4 vCPUs (AMD EPYC).", "r²SCAN+SOC single point with band energies, 2 runs (12 atoms, 36 k-points): 24 s (bands at 62 k-points) and 82 s (bands at 301 k-points) on 16 vCPUs (AMD EPYC).", "r²SCAN+SOC single point with band energies (12 atoms, 36 k-points, bands at 270 k-points): 4 s on one H100 GPU.", "BoltzTraP2, band interpolation and Boltzmann transport (12 atoms, 11 bands, 597 irreducible k-points): 6 s on 4 vCPUs (Intel Xeon).", "BoltzTraP2, band interpolation and search for valleys (12 atoms, 11 bands, 597 irreducible k-points): 4 s on 4 vCPUs (AMD EPYC).", "Together these used 37 vCPU-minutes and 4 s of an H100."]}}